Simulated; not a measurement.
{"material": "amorphous Y₀.₈Si₀.₂O₁.₁₆N₀.₂₉ on 4H-SiC", "family": "amorphous insulators on GaN and silicon carbide", "design": {"channel": "4H-SiC", "host": "Y", "guest": "Si", "share": 0.2, "nitrogen": 0.2}, "what": "one periodic stack of amorphous Y₀.₈Si₀.₂O₁.₁₆N₀.₂₉ and 4H-SiC(0001), with two interfaces", "formula": "Y32C120H24N14O55Si128", "method": "Quenched from the melt with the learned potential PET-MAD, and partly relaxed in r²SCAN with the channel's inner planes held. The barriers use this stack's line-up, HSE06 edges for the channel, and dielectric-dependent PBE0 edges for the vibrating glass. The channel is two mirrored halves, whose backs are capped with hydrogen and face each other across a gap.", "check_against_measurements": {"summary": "Barriers for holes were compared with 18 photoemission values from three groups, mostly of simple oxides on GaN. A change of insulator within one group's values was 0.63 eV off, against 1.03 eV for predicting no change, but among the metal oxides alone it was hardly better than predicting no change. Barriers for electrons failed the same check (1.6 eV off, no better than no change), and oxynitrides, the interface's own dipole and the other properties are unchecked.", "properties": {"barrier for holes": {"bar": "missed, with an error in a change of 0.63 eV, where 0.5 was allowed and predicting no change gives 1.03", "least_change_taken_as_resolved": "0.65 eV"}}, "failed": {"barrier for electrons": "an error in a change of 1.63 eV, against a bar of 0.50 and 1.60 for predicting no change"}}, "known_limit": "Against 12 measured cases on GaN and SiC, ten of this method's conduction edges were within about 0.8 eV, as often high as low. MgO's was about 3 eV too low, and that of an oxide of Al and Ti 1.5 eV too high. So a change in the barrier for electrons between insulators was no better than predicting none.", "caveats": ["By our own rule, a cell is partly crystallised if its cations' strongest Bragg peak is over half a perfect crystal's. Glassy ones have 0.15 to 0.4 of it, and some lie between.", "The hybrid's gaps of these glasses can miss those of real films by about 2 eV either way. Silica's is 9.9 eV against a measured 8.9 (Afanas'ev and Stesmans, 2000), and MgO's barriers on GaN are 2.3 eV for holes and 0.1 for electrons, against a measured 1.2 and 2.8 (Supardan and colleagues, 2019)."], "quench_ps": 13.8, "partly_crystallised": false, "strongest_bragg_peak_of_the_cations": 0.383, "barriers_ev": {"electrons": -0.04, "holes": 1.469}, "r2scan_gap_at_one_k_point_ev": 2.226, "largest_force_left_ev_angstrom": 0.105, "structure_from_learned_potential": {"lattice_angstrom": [[9.228, 5.328, 0.0], [-9.228, 5.328, 0.0], [0.0, 0.0, 45.726]], "sites_fractional": [["Si", 0.0062, 0.506, 0.6008], ["Si", 0.166, 0.837, 0.6004], ["Si", 0.9943, 0.9961, 0.5986], ["Si", 0.1654, 0.3297, 0.5992], ["Si", 0.3347, 0.6714, 0.6027], ["Si", 0.3426, 0.1714, 0.6006], ["Si", 0.5013, 0.5058, 0.5987], ["Si", 0.6664, 0.8346, 0.5944], ["Si", 0.5067, 0.0018, 0.601], ["Si", 0.6735, 0.3349, 0.6005], ["Si", 0.8288, 0.6644, 0.5991], ["Si", 0.8357, 0.1687, 0.6001], ["C", 0.1697, 0.6716, 0.5866], ["C", 0.3379, 0.0027, 0.5873], ["C", 0.1696, 0.1645, 0.5865], ["C", 0.3321, 0.5011, 0.5869], ["C", 0.4984, 0.8344, 0.5852], ["C", 0.5059, 0.3387, 0.5869], ["C", 0.6655, 0.6664, 0.5835], ["C", 0.8338, 0.0037, 0.5843], ["C", 0.6692, 0.1682, 0.5861], ["C", 0.8368, 0.5009, 0.5862], ["C", 0.9981, 0.8316, 0.5856], ["C", 0.0018, 0.3356, 0.5863], ["Si", 0.1672, 0.6676, 0.5451], ["Si", 0.3341, 0.0003, 0.5451], ["Si", 0.1675, 0.1661, 0.5446], ["Si", 0.3329, 0.5006, 0.5448], ["Si", 0.4984, 0.8334, 0.5442], ["Si", 0.5011, 0.3343, 0.5447], ["Si", 0.6663, 0.6659, 0.5432], ["Si", 0.8338, 0.0014, 0.5436], ["Si", 0.667, 0.1668, 0.5446], ["Si", 0.8342, 0.5, 0.5447], ["Si", 0.9998, 0.8326, 0.5444], ["Si", 0.0001, 0.3339, 0.5447], ["C", 0.1667, 0.5, 0.5306], ["C", 0.3333, 0.8333, 0.5306], ["C", 0.1667, 1.0, 0.5306], ["C", 0.3333, 0.3333, 0.5306], ["C", 0.5, 0.6667, 0.5306], ["C", 0.5, 0.1667, 0.5306], ["C", 0.6667, 0.5, 0.5306], ["C", 0.8333, 0.8333, 0.5306], ["C", 0.6667, 1.0, 0.5306], ["C", 0.8333, 0.3333, 0.5306], ["C", 0.0, 0.6667, 0.5306], ["C", 0.0, 0.1667, 0.5306], ["Si", 0.1667, 0.5, 0.4892], ["Si", 0.3333, 0.8333, 0.4892], ["Si", 0.1667, 1.0, 0.4892], ["Si", 0.3333, 0.3333, 0.4892], ["Si", 0.5, 0.6667, 0.4892], ["Si", 0.5, 0.1667, 0.4892], ["Si", 0.6667, 0.5, 0.4892], ["Si", 0.8333, 0.8333, 0.4892], ["Si", 0.6667, 1.0, 0.4892], ["Si", 0.8333, 0.3333, 0.4892], ["Si", 0.0, 0.6667, 0.4892], ["Si", 0.0, 0.1667, 0.4892], ["C", 0.1667, 0.6667, 0.4754], ["C", 0.3333, 0.0, 0.4754], ["C", 0.1667, 0.1667, 0.4754], ["C", 0.3333, 0.5, 0.4754], ["C", 0.5, 0.8333, 0.4754], ["C", 0.5, 0.3333, 0.4754], ["C", 0.6667, 0.6667, 0.4754], ["C", 0.8333, 0.0, 0.4754], ["C", 0.6667, 0.1667, 0.4754], ["C", 0.8333, 0.5, 0.4754], ["C", 0.0, 0.8333, 0.4754], ["C", 0.0, 0.3333, 0.4754], ["Si", 0.1667, 0.6667, 0.4341], ["Si", 0.3333, 0.0, 0.4341], ["Si", 0.1667, 0.1667, 0.4341], ["Si", 0.3333, 0.5, 0.4341], ["Si", 0.5, 0.8333, 0.4341], ["Si", 0.5, 0.3333, 0.4341], ["Si", 0.6667, 0.6667, 0.4341], ["Si", 0.8333, 0.0, 0.4341], ["Si", 0.6667, 0.1667, 0.4341], ["Si", 0.8333, 0.5, 0.4341], ["Si", 0.0, 0.8333, 0.4341], ["Si", 0.0, 0.3333, 0.4341], ["C", 1.0, 0.5, 0.4205], ["C", 0.1667, 0.8333, 0.4205], ["C", 0.0, 0.0, 0.4205], ["C", 0.1667, 0.3333, 0.4205], ["C", 0.3333, 0.6667, 0.4205], ["C", 0.3333, 0.1667, 0.4205], ["C", 0.5, 0.5, 0.4205], ["C", 0.6667, 0.8333, 0.4205], ["C", 0.5, 1.0, 0.4205], ["C", 0.6667, 0.3333, 0.4205], ["C", 0.8333, 0.6667, 0.4205], ["C", 0.8333, 0.1667, 0.4205], ["Si", 1.0, 0.5, 0.3791], ["Si", 0.1667, 0.8333, 0.3791], ["Si", 0.0, 0.0, 0.3791], ["Si", 0.1667, 0.3333, 0.3791], ["Si", 0.3333, 0.6667, 0.3791], ["Si", 0.3333, 0.1667, 0.3791], ["Si", 0.5, 0.5, 0.3791], ["Si", 0.6667, 0.8333, 0.3791], ["Si", 0.5, 1.0, 0.3791], ["Si", 0.6667, 0.3333, 0.3791], ["Si", 0.8333, 0.6667, 0.3791], ["Si", 0.8333, 0.1667, 0.3791], ["C", 0.1667, 0.6667, 0.3653], ["C", 0.3333, 0.0, 0.3653], ["C", 0.1667, 0.1667, 0.3653], ["C", 0.3333, 0.5, 0.3653], ["C", 0.5, 0.8333, 0.3653], ["C", 0.5, 0.3333, 0.3653], ["C", 0.6667, 0.6667, 0.3653], ["C", 0.8333, 0.0, 0.3653], ["C", 0.6667, 0.1667, 0.3653], ["C", 0.8333, 0.5, 0.3653], ["C", 0.0, 0.8333, 0.3653], ["C", 0.0, 0.3333, 0.3653], ["H", 0.1667, 0.6667, 0.3419], ["H", 0.3333, 0.0, 0.3419], ["H", 0.1667, 0.1667, 0.3419], ["H", 0.3333, 0.5, 0.3419], ["H", 0.5, 0.8333, 0.3419], ["H", 0.5, 0.3333, 0.3419], ["H", 0.6667, 0.6667, 0.3419], ["H", 0.8333, 0.0, 0.3419], ["H", 0.6667, 0.1667, 0.3419], ["H", 0.8333, 0.5, 0.3419], ["H", 0.0, 0.8333, 0.3419], ["H", 0.0, 0.3333, 0.3419], ["Si", 0.001, 0.5024, 0.0004], ["Si", 0.1702, 0.834, 0.0001], ["Si", 0.9954, 0.0043, 0.9988], ["Si", 0.169, 0.3339, 0.9995], ["Si", 0.3308, 0.6646, 0.0013], ["Si", 0.3311, 0.1643, 0.9985], ["Si", 0.4948, 0.4968, 0.0021], ["Si", 0.6633, 0.8313, 0.998], ["Si", 0.4981, 0.9975, 0.9999], ["Si", 0.6621, 0.3374, 0.0013], ["Si", 0.8409, 0.6726, 0.0015], ["Si", 0.8293, 0.1707, 0.9999], ["C", 0.1648, 0.6662, 0.0143], ["C", 0.3343, 0.0015, 0.0135], ["C", 0.1649, 0.1662, 0.013], ["C", 0.331, 0.4987, 0.015], ["C", 0.5003, 0.8323, 0.0137], ["C", 0.495, 0.3315, 0.0146], ["C", 0.6662, 0.6663, 0.0126], ["C", 0.8279, 0.0004, 0.0124], ["C", 0.663, 0.1681, 0.0141], ["C", 0.8345, 0.5021, 0.0144], ["C", 0.0043, 0.841, 0.0138], ["C", 0.0016, 0.3346, 0.013], ["Si", 0.1659, 0.6664, 0.0553], ["Si", 0.3336, 0.0008, 0.0548], ["Si", 0.1663, 0.1662, 0.0546], ["Si", 0.3325, 0.4993, 0.0556], ["Si", 0.5007, 0.8336, 0.0549], ["Si", 0.4988, 0.3324, 0.0555], ["Si", 0.6664, 0.6669, 0.0549], ["Si", 0.832, 0.9999, 0.0545], ["Si", 0.6657, 0.1666, 0.0551], ["Si", 0.8339, 0.5004, 0.0554], ["Si", 0.0014, 0.8354, 0.055], ["Si", 0.0007, 0.3336, 0.0548], ["C", 0.1667, 0.5, 0.0687], ["C", 0.3333, 0.8333, 0.0687], ["C", 0.1667, 1.0, 0.0687], ["C", 0.3333, 0.3333, 0.0687], ["C", 0.5, 0.6667, 0.0687], ["C", 0.5, 0.1667, 0.0687], ["C", 0.6667, 0.5, 0.0687], ["C", 0.8333, 0.8333, 0.0687], ["C", 0.6667, 1.0, 0.0687], ["C", 0.8333, 0.3333, 0.0687], ["C", 0.0, 0.6667, 0.0687], ["C", 0.0, 0.1667, 0.0687], ["Si", 0.1667, 0.5, 0.1101], ["Si", 0.3333, 0.8333, 0.1101], ["Si", 0.1667, 1.0, 0.1101], ["Si", 0.3333, 0.3333, 0.1101], ["Si", 0.5, 0.6667, 0.1101], ["Si", 0.5, 0.1667, 0.1101], ["Si", 0.6667, 0.5, 0.1101], ["Si", 0.8333, 0.8333, 0.1101], ["Si", 0.6667, 1.0, 0.1101], ["Si", 0.8333, 0.3333, 0.1101], ["Si", 0.0, 0.6667, 0.1101], ["Si", 0.0, 0.1667, 0.1101], ["C", 0.1667, 0.6667, 0.1239], ["C", 0.3333, 0.0, 0.1239], ["C", 0.1667, 0.1667, 0.1239], ["C", 0.3333, 0.5, 0.1239], ["C", 0.5, 0.8333, 0.1239], ["C", 0.5, 0.3333, 0.1239], ["C", 0.6667, 0.6667, 0.1239], ["C", 0.8333, 0.0, 0.1239], ["C", 0.6667, 0.1667, 0.1239], ["C", 0.8333, 0.5, 0.1239], ["C", 0.0, 0.8333, 0.1239], ["C", 0.0, 0.3333, 0.1239], ["Si", 0.1667, 0.6667, 0.1652], ["Si", 0.3333, 0.0, 0.1652], ["Si", 0.1667, 0.1667, 0.1652], ["Si", 0.3333, 0.5, 0.1652], ["Si", 0.5, 0.8333, 0.1652], ["Si", 0.5, 0.3333, 0.1652], ["Si", 0.6667, 0.6667, 0.1652], ["Si", 0.8333, 0.0, 0.1652], ["Si", 0.6667, 0.1667, 0.1652], ["Si", 0.8333, 0.5, 0.1652], ["Si", 0.0, 0.8333, 0.1652], ["Si", 0.0, 0.3333, 0.1652], ["C", 1.0, 0.5, 0.1788], ["C", 0.1667, 0.8333, 0.1788], ["C", 0.0, 0.0, 0.1788], ["C", 0.1667, 0.3333, 0.1788], ["C", 0.3333, 0.6667, 0.1788], ["C", 0.3333, 0.1667, 0.1788], ["C", 0.5, 0.5, 0.1788], ["C", 0.6667, 0.8333, 0.1788], ["C", 0.5, 1.0, 0.1788], ["C", 0.6667, 0.3333, 0.1788], ["C", 0.8333, 0.6667, 0.1788], ["C", 0.8333, 0.1667, 0.1788], ["Si", 1.0, 0.5, 0.2203], ["Si", 0.1667, 0.8333, 0.2203], ["Si", 0.0, 0.0, 0.2203], ["Si", 0.1667, 0.3333, 0.2203], ["Si", 0.3333, 0.6667, 0.2203], ["Si", 0.3333, 0.1667, 0.2203], ["Si", 0.5, 0.5, 0.2203], ["Si", 0.6667, 0.8333, 0.2203], ["Si", 0.5, 1.0, 0.2203], ["Si", 0.6667, 0.3333, 0.2203], ["Si", 0.8333, 0.6667, 0.2203], ["Si", 0.8333, 0.1667, 0.2203], ["C", 0.1667, 0.6667, 0.2341], ["C", 0.3333, 0.0, 0.2341], ["C", 0.1667, 0.1667, 0.2341], ["C", 0.3333, 0.5, 0.2341], ["C", 0.5, 0.8333, 0.2341], ["C", 0.5, 0.3333, 0.2341], ["C", 0.6667, 0.6667, 0.2341], ["C", 0.8333, 0.0, 0.2341], ["C", 0.6667, 0.1667, 0.2341], ["C", 0.8333, 0.5, 0.2341], ["C", 0.0, 0.8333, 0.2341], ["C", 0.0, 0.3333, 0.2341], ["H", 0.1667, 0.6667, 0.2575], ["H", 0.3333, 0.0, 0.2575], ["H", 0.1667, 0.1667, 0.2575], ["H", 0.3333, 0.5, 0.2575], ["H", 0.5, 0.8333, 0.2575], ["H", 0.5, 0.3333, 0.2575], ["H", 0.6667, 0.6667, 0.2575], ["H", 0.8333, 0.0, 0.2575], ["H", 0.6667, 0.1667, 0.2575], ["H", 0.8333, 0.5, 0.2575], ["H", 0.0, 0.8333, 0.2575], ["H", 0.0, 0.3333, 0.2575], ["Y", 0.553, 0.377, 0.6664], ["O", 0.2877, 0.5746, 0.9097], ["O", 0.493, 0.9849, 0.9641], ["N", 0.8524, 0.3434, 0.8395], ["N", 0.1579, 0.5109, 0.8323], ["N", 0.3357, 0.178, 0.9604], ["N", 0.7986, 0.656, 0.6359], ["Y", 0.5022, 0.001, 0.8627], ["Y", 0.8672, 0.3518, 0.6674], ["Y", 0.4692, 0.8381, 0.7874], ["Y", 0.7451, 0.3954, 0.8749], ["N", 0.6594, 0.9869, 0.8326], ["Y", 0.3702, 0.2973, 0.7317], ["O", 0.1645, 0.9706, 0.894], ["N", 0.3353, 0.6757, 0.6399], ["N", 0.0017, 0.5724, 0.8772], ["O", 0.1576, 0.3117, 0.6353], ["Y", 0.5302, 0.5296, 0.787], ["O", 0.3454, 0.3094, 0.783], ["Y", 0.6493, 0.7802, 0.8503], ["Y", 0.2943, 0.1769, 0.8711], ["O", 0.7735, 0.1584, 0.6982], ["O", 0.6648, 0.8226, 0.6303], ["N", 0.9842, 0.6622, 0.7567], ["Si", 0.6709, 0.6908, 0.6484], ["O", 0.6789, 0.329, 0.6368], ["O", 0.9813, 0.4869, 0.9632], ["Si", 0.0659, 0.7451, 0.7882], ["O", 0.0687, 0.4158, 0.6988], ["N", 0.6705, 0.3527, 0.9638], ["O", 0.4773, 0.4804, 0.9655], ["O", 0.862, 0.6922, 0.9664], ["O", 0.8107, 0.355, 0.918], ["O", 0.0123, 0.5113, 0.6368], ["O", 0.5161, 0.9068, 0.7008], ["O", 0.1936, 0.3365, 0.9632], ["O", 0.5536, 0.2887, 0.7112], ["Y", 0.6865, 0.6179, 0.9375], ["Y", 0.7664, 0.4813, 0.7374], ["Si", 0.006, 0.5165, 0.842], ["O", 0.5209, 0.0643, 0.7787], ["O", 0.8724, 0.9128, 0.8588], ["Y", 0.0545, 0.4462, 0.9098], ["O", 0.7357, 0.5771, 0.8521], ["Si", 0.3287, 0.6075, 0.8431], ["O", 0.3225, 0.3326, 0.6874], ["O", 0.1481, 0.2037, 0.8412], ["O", 0.7746, 0.2801, 0.7517], ["O", 0.0721, 0.9065, 0.789], ["Y", 0.3193, 0.0691, 0.7921], ["Y", 0.8807, 0.9509, 0.783], ["O", 0.0446, 0.9459, 0.6898], ["Y", 0.5676, 0.1044, 0.7285], ["Y", 0.062, 0.8905, 0.9379], ["O", 0.5254, 0.2078, 0.8869], ["Y", 0.1551, 0.3337, 0.8002], ["O", 0.3621, 0.1877, 0.6371], ["O", 0.3668, 0.073, 0.838], ["N", 0.3724, 0.3653, 0.9125], ["O", 0.6887, 0.4529, 0.7972], ["Y", 0.8217, 0.0501, 0.9299], ["O", 0.1057, 0.4009, 0.7599], ["N", 0.8241, 0.1958, 0.9628], ["Si", 0.7914, 0.5929, 0.8178], ["O", 0.9261, 0.1623, 0.7997], ["Y", 0.5713, 0.7443, 0.7242], ["O", 0.5223, 0.9997, 0.6371], ["Y", 0.3331, 0.8467, 0.6659], ["O", 0.9647, 0.2127, 0.8986], ["N", 0.6703, 0.7346, 0.683], ["O", 0.6718, 0.8858, 0.7621], ["Y", 0.7418, 0.2086, 0.7992], ["O", 0.3226, 0.0793, 0.7419], ["Si", 0.398, 0.5221, 0.898], ["O", 0.3248, 0.6555, 0.9666], ["O", 0.0078, 0.0654, 0.7453], ["O", 0.1619, 0.8479, 0.6366], ["O", 0.8332, 0.1671, 0.6362], ["O", 0.5997, 0.9942, 0.9086], ["Y", 0.4559, 0.7876, 0.9334], ["O", 0.9801, 0.0099, 0.9625], ["Y", 0.1577, 0.1209, 0.6597], ["Y", 0.2474, 0.4813, 0.6658], ["O", 0.3805, 0.6748, 0.7516], ["O", 0.1791, 0.83, 0.9649], ["O", 0.5142, 0.5312, 0.6365], ["O", 0.8725, 0.7448, 0.9103], ["O", 0.2419, 0.8056, 0.7893], ["Y", 0.9512, 0.2329, 0.7322], ["O", 0.9775, 0.9901, 0.6337], ["O", 0.4433, 0.6435, 0.815], ["O", 0.5576, 0.6698, 0.9047], ["O", 0.3969, 0.7608, 0.8603], ["N", 0.1649, 0.762, 0.7015], ["Y", 0.9774, 0.7296, 0.6693], ["O", 0.7491, 0.7165, 0.8064], ["N", 0.9751, 0.6486, 0.8202], ["O", 0.5727, 0.529, 0.7421], ["Si", 0.82, 0.3484, 0.9533], ["Y", 0.6908, 0.9779, 0.6657], ["Y", 0.9856, 0.7855, 0.8693], ["O", 0.3876, 0.51, 0.862], ["Y", 0.9205, 0.1376, 0.852], ["O", 0.8169, 0.5059, 0.6912], ["Y", 0.1056, 0.9029, 0.7306], ["Y", 0.1575, 0.6059, 0.7353], ["O", 0.6587, 0.8205, 0.9608], ["Y", 0.519, 0.1586, 0.9344], ["Si", 0.3351, 0.3305, 0.9488]]}, "structure_after_r2scan": {"lattice_angstrom": [[9.228, 5.328, 0.0], [-9.228, 5.328, 0.0], [0.0, 0.0, 45.726]], "sites_fractional": [["Si", 0.0032, 0.5078, 0.6], ["Si", 0.1686, 0.8362, 0.5998], ["Si", 0.9943, 0.9973, 0.5994], ["Si", 0.1668, 0.3295, 0.6002], ["Si", 0.3329, 0.6658, 0.6018], ["Si", 0.34, 0.1672, 0.6], ["Si", 0.4981, 0.4977, 0.5967], ["Si", 0.6644, 0.83, 0.5956], ["Si", 0.5067, 0.0006, 0.5999], ["Si", 0.6716, 0.3331, 0.6008], ["Si", 0.8277, 0.6629, 0.5998], ["Si", 0.8363, 0.1709, 0.5988], ["C", 0.1694, 0.67, 0.5861], ["C", 0.3379, 0.0005, 0.5864], ["C", 0.1677, 0.1636, 0.5864], ["C", 0.3311, 0.4979, 0.586], ["C", 0.4987, 0.8318, 0.5854], ["C", 0.504, 0.3334, 0.5859], ["C", 0.6649, 0.6644, 0.5837], ["C", 0.8312, 0.0009, 0.5851], ["C", 0.6689, 0.1678, 0.5857], ["C", 0.834, 0.5001, 0.5859], ["C", 0.9982, 0.8315, 0.5864], ["C", 0.0035, 0.3374, 0.5866], ["Si", 0.1673, 0.6673, 0.5448], ["Si", 0.3342, 0.9998, 0.5447], ["Si", 0.1671, 0.166, 0.5448], ["Si", 0.3322, 0.4997, 0.5445], ["Si", 0.4988, 0.8328, 0.5443], ["Si", 0.5009, 0.333, 0.5444], ["Si", 0.6665, 0.666, 0.5433], ["Si", 0.833, 0.0005, 0.5439], ["Si", 0.6668, 0.167, 0.5444], ["Si", 0.8334, 0.5, 0.5447], ["Si", 0.9996, 0.8325, 0.5448], ["Si", 0.0009, 0.3345, 0.5448], ["C", 0.1667, 0.5, 0.5306], ["C", 0.3333, 0.8333, 0.5306], ["C", 0.1667, 1.0, 0.5306], ["C", 0.3333, 0.3333, 0.5306], ["C", 0.5, 0.6667, 0.5306], ["C", 0.5, 0.1667, 0.5306], ["C", 0.6667, 0.5, 0.5306], ["C", 0.8333, 0.8333, 0.5306], ["C", 0.6667, 1.0, 0.5306], ["C", 0.8333, 0.3333, 0.5306], ["C", 0.0, 0.6667, 0.5306], ["C", 0.0, 0.1667, 0.5306], ["Si", 0.1667, 0.5, 0.4892], ["Si", 0.3333, 0.8333, 0.4892], ["Si", 0.1667, 1.0, 0.4892], ["Si", 0.3333, 0.3333, 0.4892], ["Si", 0.5, 0.6667, 0.4892], ["Si", 0.5, 0.1667, 0.4892], ["Si", 0.6667, 0.5, 0.4892], ["Si", 0.8333, 0.8333, 0.4892], ["Si", 0.6667, 1.0, 0.4892], ["Si", 0.8333, 0.3333, 0.4892], ["Si", 0.0, 0.6667, 0.4892], ["Si", 0.0, 0.1667, 0.4892], ["C", 0.1667, 0.6667, 0.4754], ["C", 0.3333, 0.0, 0.4754], ["C", 0.1667, 0.1667, 0.4754], ["C", 0.3333, 0.5, 0.4754], ["C", 0.5, 0.8333, 0.4754], ["C", 0.5, 0.3333, 0.4754], ["C", 0.6667, 0.6667, 0.4754], ["C", 0.8333, 0.0, 0.4754], ["C", 0.6667, 0.1667, 0.4754], ["C", 0.8333, 0.5, 0.4754], ["C", 0.0, 0.8333, 0.4754], ["C", 0.0, 0.3333, 0.4754], ["Si", 0.1667, 0.6667, 0.4341], ["Si", 0.3333, 0.0, 0.4341], ["Si", 0.1667, 0.1667, 0.4341], ["Si", 0.3333, 0.5, 0.4341], ["Si", 0.5, 0.8333, 0.4341], ["Si", 0.5, 0.3333, 0.4341], ["Si", 0.6667, 0.6667, 0.4341], ["Si", 0.8333, 0.0, 0.4341], ["Si", 0.6667, 0.1667, 0.4341], ["Si", 0.8333, 0.5, 0.4341], ["Si", 0.0, 0.8333, 0.4341], ["Si", 0.0, 0.3333, 0.4341], ["C", 1.0, 0.5, 0.4205], ["C", 0.1667, 0.8333, 0.4205], ["C", 0.0, 0.0, 0.4205], ["C", 0.1667, 0.3333, 0.4205], ["C", 0.3333, 0.6667, 0.4205], ["C", 0.3333, 0.1667, 0.4205], ["C", 0.5, 0.5, 0.4205], ["C", 0.6667, 0.8333, 0.4205], ["C", 0.5, 1.0, 0.4205], ["C", 0.6667, 0.3333, 0.4205], ["C", 0.8333, 0.6667, 0.4205], ["C", 0.8333, 0.1667, 0.4205], ["Si", 1.0, 0.5, 0.3791], ["Si", 0.1667, 0.8333, 0.3791], ["Si", 0.0, 0.0, 0.3791], ["Si", 0.1667, 0.3333, 0.3791], ["Si", 0.3333, 0.6667, 0.3791], ["Si", 0.3333, 0.1667, 0.3791], ["Si", 0.5, 0.5, 0.3791], ["Si", 0.6667, 0.8333, 0.3791], ["Si", 0.5, 1.0, 0.3791], ["Si", 0.6667, 0.3333, 0.3791], ["Si", 0.8333, 0.6667, 0.3791], ["Si", 0.8333, 0.1667, 0.3791], ["C", 0.1667, 0.6667, 0.3653], ["C", 0.3333, 0.0, 0.3653], ["C", 0.1667, 0.1667, 0.3653], ["C", 0.3333, 0.5, 0.3653], ["C", 0.5, 0.8333, 0.3653], ["C", 0.5, 0.3333, 0.3653], ["C", 0.6667, 0.6667, 0.3653], ["C", 0.8333, 0.0, 0.3653], ["C", 0.6667, 0.1667, 0.3653], ["C", 0.8333, 0.5, 0.3653], ["C", 0.0, 0.8333, 0.3653], ["C", 0.0, 0.3333, 0.3653], ["H", 0.1667, 0.6667, 0.3419], ["H", 0.3333, 0.0, 0.3419], ["H", 0.1667, 0.1667, 0.3419], ["H", 0.3333, 0.5, 0.3419], ["H", 0.5, 0.8333, 0.3419], ["H", 0.5, 0.3333, 0.3419], ["H", 0.6667, 0.6667, 0.3419], ["H", 0.8333, 0.0, 0.3419], ["H", 0.6667, 0.1667, 0.3419], ["H", 0.8333, 0.5, 0.3419], ["H", 0.0, 0.8333, 0.3419], ["H", 0.0, 0.3333, 0.3419], ["Si", 0.0009, 0.5016, 0.0007], ["Si", 0.1692, 0.8325, 0.0002], ["Si", 0.9963, 0.0024, 0.9986], ["Si", 0.1701, 0.3335, 0.9992], ["Si", 0.3292, 0.6637, 0.0006], ["Si", 0.3315, 0.1635, 0.9992], ["Si", 0.4967, 0.4984, 0.0016], ["Si", 0.6648, 0.8328, 0.9985], ["Si", 0.4975, 0.9952, 0.9995], ["Si", 0.6618, 0.3356, 0.0009], ["Si", 0.8373, 0.671, 0.0012], ["Si", 0.8307, 0.1698, 0.9999], ["C", 0.1646, 0.6655, 0.0143], ["C", 0.3341, 0.9998, 0.0135], ["C", 0.1648, 0.1654, 0.0129], ["C", 0.3318, 0.4989, 0.0143], ["C", 0.4991, 0.8309, 0.0135], ["C", 0.4962, 0.3323, 0.0144], ["C", 0.6658, 0.6667, 0.0129], ["C", 0.8301, 0.0008, 0.0126], ["C", 0.663, 0.1667, 0.0136], ["C", 0.8335, 0.5012, 0.0141], ["C", 0.0026, 0.8383, 0.0135], ["C", 0.0028, 0.3344, 0.0129], ["Si", 0.1659, 0.6662, 0.0553], ["Si", 0.3336, 0.0003, 0.0548], ["Si", 0.1661, 0.1661, 0.0546], ["Si", 0.3327, 0.4994, 0.0553], ["Si", 0.5002, 0.833, 0.0548], ["Si", 0.4992, 0.3326, 0.0553], ["Si", 0.6661, 0.6668, 0.0549], ["Si", 0.8325, 0.0001, 0.0546], ["Si", 0.6655, 0.1662, 0.0549], ["Si", 0.8335, 0.5002, 0.0553], ["Si", 0.001, 0.8349, 0.0549], ["Si", 0.0012, 0.3335, 0.0548], ["C", 0.1667, 0.5, 0.0687], ["C", 0.3333, 0.8333, 0.0687], ["C", 0.1667, 1.0, 0.0687], ["C", 0.3333, 0.3333, 0.0687], ["C", 0.5, 0.6667, 0.0687], ["C", 0.5, 0.1667, 0.0687], ["C", 0.6667, 0.5, 0.0687], ["C", 0.8333, 0.8333, 0.0687], ["C", 0.6667, 1.0, 0.0687], ["C", 0.8333, 0.3333, 0.0687], ["C", 0.0, 0.6667, 0.0687], ["C", 0.0, 0.1667, 0.0687], ["Si", 0.1667, 0.5, 0.1101], ["Si", 0.3333, 0.8333, 0.1101], ["Si", 0.1667, 1.0, 0.1101], ["Si", 0.3333, 0.3333, 0.1101], ["Si", 0.5, 0.6667, 0.1101], ["Si", 0.5, 0.1667, 0.1101], ["Si", 0.6667, 0.5, 0.1101], ["Si", 0.8333, 0.8333, 0.1101], ["Si", 0.6667, 1.0, 0.1101], ["Si", 0.8333, 0.3333, 0.1101], ["Si", 0.0, 0.6667, 0.1101], ["Si", 0.0, 0.1667, 0.1101], ["C", 0.1667, 0.6667, 0.1239], ["C", 0.3333, 0.0, 0.1239], ["C", 0.1667, 0.1667, 0.1239], ["C", 0.3333, 0.5, 0.1239], ["C", 0.5, 0.8333, 0.1239], ["C", 0.5, 0.3333, 0.1239], ["C", 0.6667, 0.6667, 0.1239], ["C", 0.8333, 0.0, 0.1239], ["C", 0.6667, 0.1667, 0.1239], ["C", 0.8333, 0.5, 0.1239], ["C", 0.0, 0.8333, 0.1239], ["C", 0.0, 0.3333, 0.1239], ["Si", 0.1667, 0.6667, 0.1652], ["Si", 0.3333, 0.0, 0.1652], ["Si", 0.1667, 0.1667, 0.1652], ["Si", 0.3333, 0.5, 0.1652], ["Si", 0.5, 0.8333, 0.1652], ["Si", 0.5, 0.3333, 0.1652], ["Si", 0.6667, 0.6667, 0.1652], ["Si", 0.8333, 0.0, 0.1652], ["Si", 0.6667, 0.1667, 0.1652], ["Si", 0.8333, 0.5, 0.1652], ["Si", 0.0, 0.8333, 0.1652], ["Si", 0.0, 0.3333, 0.1652], ["C", 1.0, 0.5, 0.1788], ["C", 0.1667, 0.8333, 0.1788], ["C", 0.0, 0.0, 0.1788], ["C", 0.1667, 0.3333, 0.1788], ["C", 0.3333, 0.6667, 0.1788], ["C", 0.3333, 0.1667, 0.1788], ["C", 0.5, 0.5, 0.1788], ["C", 0.6667, 0.8333, 0.1788], ["C", 0.5, 1.0, 0.1788], ["C", 0.6667, 0.3333, 0.1788], ["C", 0.8333, 0.6667, 0.1788], ["C", 0.8333, 0.1667, 0.1788], ["Si", 1.0, 0.5, 0.2203], ["Si", 0.1667, 0.8333, 0.2203], ["Si", 0.0, 0.0, 0.2203], ["Si", 0.1667, 0.3333, 0.2203], ["Si", 0.3333, 0.6667, 0.2203], ["Si", 0.3333, 0.1667, 0.2203], ["Si", 0.5, 0.5, 0.2203], ["Si", 0.6667, 0.8333, 0.2203], ["Si", 0.5, 1.0, 0.2203], ["Si", 0.6667, 0.3333, 0.2203], ["Si", 0.8333, 0.6667, 0.2203], ["Si", 0.8333, 0.1667, 0.2203], ["C", 0.1667, 0.6667, 0.2341], ["C", 0.3333, 0.0, 0.2341], ["C", 0.1667, 0.1667, 0.2341], ["C", 0.3333, 0.5, 0.2341], ["C", 0.5, 0.8333, 0.2341], ["C", 0.5, 0.3333, 0.2341], ["C", 0.6667, 0.6667, 0.2341], ["C", 0.8333, 0.0, 0.2341], ["C", 0.6667, 0.1667, 0.2341], ["C", 0.8333, 0.5, 0.2341], ["C", 0.0, 0.8333, 0.2341], ["C", 0.0, 0.3333, 0.2341], ["H", 0.1667, 0.6667, 0.2575], ["H", 0.3333, 0.0, 0.2575], ["H", 0.1667, 0.1667, 0.2575], ["H", 0.3333, 0.5, 0.2575], ["H", 0.5, 0.8333, 0.2575], ["H", 0.5, 0.3333, 0.2575], ["H", 0.6667, 0.6667, 0.2575], ["H", 0.8333, 0.0, 0.2575], ["H", 0.6667, 0.1667, 0.2575], ["H", 0.8333, 0.5, 0.2575], ["H", 0.0, 0.8333, 0.2575], ["H", 0.0, 0.3333, 0.2575], ["Y", 0.5897, 0.3949, 0.6709], ["O", 0.3066, 0.5633, 0.9087], ["O", 0.4935, 0.9821, 0.9634], ["N", 0.8727, 0.3276, 0.8381], ["N", 0.1782, 0.4949, 0.8296], ["N", 0.3387, 0.1765, 0.9613], ["N", 0.7962, 0.6535, 0.6371], ["Y", 0.5193, 0.9829, 0.8628], ["Y", 0.9054, 0.357, 0.6676], ["Y", 0.49, 0.8258, 0.7877], ["Y", 0.7647, 0.3773, 0.8738], ["N", 0.6799, 0.9711, 0.8322], ["Y", 0.3869, 0.281, 0.733], ["O", 0.1747, 0.9524, 0.895], ["N", 0.3331, 0.6628, 0.6389], ["N", 0.0256, 0.5522, 0.8763], ["O", 0.169, 0.318, 0.6365], ["Y", 0.551, 0.5076, 0.7883], ["O", 0.3674, 0.2869, 0.7843], ["Y", 0.6683, 0.7633, 0.8511], ["Y", 0.3073, 0.1556, 0.8711], ["O", 0.7997, 0.1553, 0.6971], ["O", 0.6592, 0.8097, 0.6325], ["N", 0.0097, 0.6468, 0.7563], ["Si", 0.6524, 0.6652, 0.6479], ["O", 0.6802, 0.3289, 0.6368], ["O", 0.9809, 0.4847, 0.9637], ["Si", 0.0884, 0.7312, 0.7881], ["O", 0.0976, 0.4066, 0.6975], ["N", 0.671, 0.3477, 0.9626], ["O", 0.4831, 0.4815, 0.9646], ["O", 0.8483, 0.6865, 0.9657], ["O", 0.8258, 0.3598, 0.9181], ["O", 0.0019, 0.5259, 0.6358], ["O", 0.5403, 0.902, 0.6984], ["O", 0.1974, 0.3357, 0.9623], ["O", 0.5786, 0.2805, 0.7147], ["Y", 0.6928, 0.5633, 0.9345], ["Y", 0.7853, 0.4649, 0.7395], ["Si", 0.0278, 0.4983, 0.8412], ["O", 0.5414, 0.0522, 0.7786], ["O", 0.8891, 0.8956, 0.8609], ["Y", 0.0711, 0.437, 0.9129], ["O", 0.7517, 0.5543, 0.8506], ["Si", 0.3469, 0.5906, 0.8418], ["O", 0.3358, 0.3046, 0.689], ["O", 0.164, 0.1839, 0.8414], ["O", 0.8043, 0.2659, 0.7518], ["O", 0.0901, 0.8902, 0.7881], ["Y", 0.3365, 0.0499, 0.792], ["Y", 0.8993, 0.9346, 0.7825], ["O", 0.0481, 0.92, 0.6888], ["Y", 0.5909, 0.0919, 0.7288], ["Y", 0.0491, 0.8686, 0.9376], ["O", 0.5403, 0.1945, 0.8868], ["Y", 0.1765, 0.3149, 0.7999], ["O", 0.3546, 0.1734, 0.6357], ["O", 0.3793, 0.0512, 0.8385], ["N", 0.3843, 0.3506, 0.9128], ["O", 0.7185, 0.442, 0.7951], ["Y", 0.8265, 0.0431, 0.9314], ["O", 0.1522, 0.3808, 0.757], ["N", 0.8284, 0.1937, 0.9625], ["Si", 0.8159, 0.5791, 0.817], ["O", 0.9497, 0.1464, 0.7994], ["Y", 0.5887, 0.7371, 0.7236], ["O", 0.5269, 0.9972, 0.6359], ["Y", 0.343, 0.8374, 0.6648], ["O", 0.9732, 0.2056, 0.8989], ["N", 0.5992, 0.6344, 0.6825], ["O", 0.6938, 0.8842, 0.7616], ["Y", 0.7637, 0.1872, 0.799], ["O", 0.3389, 0.0607, 0.7414], ["Si", 0.4148, 0.5083, 0.8974], ["O", 0.3186, 0.653, 0.9657], ["O", 0.0205, 0.0435, 0.7442], ["O", 0.1728, 0.8467, 0.636], ["O", 0.8405, 0.1782, 0.6349], ["O", 0.6117, 0.9722, 0.9071], ["Y", 0.4726, 0.7753, 0.9344], ["O", 0.9826, 0.0032, 0.9621], ["Y", 0.1643, 0.112, 0.6607], ["Y", 0.306, 0.486, 0.6666], ["O", 0.4026, 0.6798, 0.7492], ["O", 0.1757, 0.8274, 0.9649], ["O", 0.5065, 0.5107, 0.6336], ["O", 0.8828, 0.6973, 0.9087], ["O", 0.2648, 0.7955, 0.79], ["Y", 0.9773, 0.2192, 0.7311], ["O", 0.9773, 0.9979, 0.6346], ["O", 0.463, 0.6261, 0.8138], ["O", 0.578, 0.6483, 0.9041], ["O", 0.4144, 0.7453, 0.8581], ["N", 0.1794, 0.7441, 0.7003], ["Y", 0.99, 0.7097, 0.6668], ["O", 0.772, 0.7025, 0.8062], ["N", 0.9979, 0.6344, 0.8199], ["O", 0.5932, 0.5201, 0.7439], ["Si", 0.8228, 0.3437, 0.9531], ["Y", 0.703, 0.9934, 0.6617], ["Y", 0.0058, 0.763, 0.8694], ["O", 0.4045, 0.494, 0.8613], ["Y", 0.9388, 0.122, 0.8528], ["O", 0.831, 0.4944, 0.6919], ["Y", 0.1223, 0.8836, 0.7292], ["Y", 0.1765, 0.5901, 0.7337], ["O", 0.6644, 0.833, 0.9619], ["Y", 0.5053, 0.1476, 0.9349], ["Si", 0.3401, 0.3275, 0.9491]]}, "definitions": "The barrier for holes is the channel's valence edge less the insulator's, and that for electrons is the insulator's conduction edge less the channel's. By our own rule, the glass's valence edge passes over one filled level for every 20 anions, which in oxides usually puts it 0.2 to 0.7 eV under the highest, and with nitrogen can put it further. Its conduction edge passes over up to as many empty levels that are spread over fewer than ten atoms.", "run_times": ["r²SCAN and HSE06 on the channel's crystal (8 atoms): 8 s on 16 vCPUs (Intel Xeon).", "melt, quench and vibrations of the glass with PET-MAD, 6 runs (103 atoms): 1,807 to 1,967 s each on 4 vCPUs (AMD EPYC).", "r²SCAN relaxation of the glass in the DFT code, 6 runs (103 atoms): 127 to 944 s each on 16 vCPUs (AMD EPYC).", "levels of the glass in the DFT code, once with HSE06 and twice with dielectric-dependent PBE0, 6 runs (103 atoms): 191 to 535 s each on 16 vCPUs (AMD EPYC, Intel Xeon).", "melt and quench of the insulator on the channel with PET-MAD, 10 runs (277 atoms): 583 to 3,719 s each on 16 vCPUs (AMD EPYC, Intel Xeon).", "r²SCAN relaxation of the stack in the DFT code, 10 runs (373 atoms): 190 to 739 s each on 16 vCPUs (AMD EPYC, Intel Xeon)."]}